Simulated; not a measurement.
{"formula": "C9H7Mo2N7O6", "space_group": "P-1", "property": "spin–orbit splittings at the band edges", "method": {"name": "r²SCAN with spin–orbit coupling", "program": "dft", "known_error": "In our tests on 11 semiconductors with no atom heavier than tellurium, r²SCAN's split-off energies were typically 5% under the measured ones (in Carrier and Wei, arXiv:cond-mat/0403409), while its gaps are usually too narrow, and its spin splittings have had only one test against measurement (Sakano et al., arXiv:1205.3005)."}, "notes": ["The bands, and so the gap, were made self-consistent with spin–orbit coupling, with no atom moved.", "The crystal has an inversion, which with time reversal keeps every level twofold, so no band's spins are split.", "The remaining notes are on the crystal's structure and ground state.", "The gap in r²SCAN+rVV10 is typically 20 to 30% too narrow, by our tests."], "values": {"r²SCAN_gap_without_the_coupling_eV": 2.3, "r²SCAN_gap_with_the_coupling_eV": 2.3, "valence_top_at": "Γ", "conduction_bottom_at": "Γ", "valence_spin_splitting_meV": 0, "valence_spin_splitting_coefficient_α_eV_Å": 0, "conduction_spin_splitting_meV": 0, "conduction_spin_splitting_coefficient_α_eV_Å": 0}, "structure": {"cell": {"a": 7.145, "b": 7.221, "c": 13.326, "alpha": 87.33, "beta": 80.65, "gamma": 87.33}, "sites": [["Mo", "2i", 0.1836, 0.1204, 0.4323], ["Mo", "2i", 0.2036, 0.6178, 0.462], ["C", "2i", 0.0335, 0.3173, 0.746], ["C", "2i", 0.1669, 0.265, 0.9502], ["C", "2i", 0.2551, 0.281, 0.0346], ["C", "2i", 0.2658, 0.1348, 0.6804], ["C", "2i", 0.2768, 0.2245, 0.8571], ["C", "2i", 0.4418, 0.7937, 0.0667], ["C", "2i", 0.4523, 0.257, 0.0262], ["C", "2i", 0.449, 0.7141, 0.889], ["C", "2i", 0.4719, 0.1899, 0.8489], ["O", "2i", 0.0976, 0.381, 0.4427], ["O", "2i", 0.1295, 0.8732, 0.495], ["O", "2i", 0.1508, 0.0789, 0.3124], ["O", "2i", 0.3119, 0.557, 0.5642], ["O", "2i", 0.3813, 0.6423, 0.3624], ["O", "2i", 0.4222, 0.1304, 0.4254], ["N", "2i", 0.0133, 0.2901, 0.6521], ["N", "2i", 0.16, 0.1761, 0.6109], ["N", "2i", 0.192, 0.2212, 0.7675], ["N", "2i", 0.2195, 0.6934, 0.8061], ["N", "2i", 0.2579, 0.7375, 0.8946], ["N", "2i", 0.3838, 0.6458, 0.7512], ["N", "2i", 0.4688, 0.3444, 0.2017], ["H", "2i", 0.0137, 0.2823, 0.9591], ["H", "2i", 0.0571, 0.5935, 0.2026], ["H", "2i", 0.1697, 0.3091, 0.1077], ["H", "2i", 0.2901, 0.8199, 0.0723], ["H", "2i", 0.391, 0.0441, 0.67], ["H", "2i", 0.3916, 0.6047, 0.6775], ["H", "2i", 0.4423, 0.843, 0.2231]], "relaxed_in": "r²SCAN+rVV10", "starting_structure": "a measured one from the Crystallography Open Database"}, "ground_state": {"method": "r²SCAN+rVV10", "program": "dft", "energy_above_hull_meV_per_atom": 240, "magnetic_order": "none"}, "notes_on_the_results": {"notes": ["Without the coupling, neither edge is a threefold level that lies clear of the other bands, so no split-off energy is given."]}, "run_times": {"this_property": ["r²SCAN single point, 2 runs (62 atoms): 11 s (16 k-points) and 26 s (72 k-points) on 16 vCPUs (AMD EPYC).", "r²SCAN single point with band energies, 2 runs (62 atoms, 16 k-points): 31 s (bands at 32 k-points) and 33 s (bands at 94 k-points) on 16 vCPUs (AMD EPYC).", "r²SCAN+SOC single point with band energies (62 atoms, 16 k-points, with a search for the band edges over many further k-points): 42 s on 16 vCPUs (AMD EPYC).", "Together these used 38 vCPU-minutes."]}}